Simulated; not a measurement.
{"formula": "Y2Pd9Ag", "space_group": "P4/mmm", "property": "orbital make-up of the electronic states", "method": {"name": "r²SCAN, with Löwdin's projections of the states", "program": "our DFT code", "known_error": "In our tests on 61 crystals, our DFT code and VASP agreed within 0.05 eV on a centre and 1 point on a share nine times in ten, but another choice of orbitals often changes a share by 10 to 60% of itself, and typically moves a centre by 0.1 eV, or by 0.3 for an early metal's d and 0.7 for a metal's p."}, "notes": ["Our DFT code projects the states on free atoms' orbitals, made orthogonal by Löwdin's method, and our own script averages over energy, so counts and shares are approximate.", "A shell's centre is the mean energy of the middle 80% of its filled states, over all its element's atoms, and its marks are the means around their 10% and 90% points. Its count includes its share of the bonds, so a formally empty shell has one too.", "Energies are from the Fermi level, and states are counted down to −12 eV, or −17 for Y 4d. A shell may have gaps between its marks, so its centre is a mean and needn't be a level. Weight in a distant band can pull a mark far out, and the centre too.", "Densities of states are of both spins, and are converged to about 5%, except beside narrow peaks and in dips. Those at the Fermi level are averaged over about 0.1 eV, so beside a steep edge they take in its tail.", "The rest of the states lies in shells that aren't named, such as most elements' outer s, or in no orbital, as between the atoms. Most metals' empty p shells aren't projected on, so their neighbours' counts and shares take in part of that weight.", "The d shell of Y is wide enough to take in part of the neighbours' states, so its weight in the filled states and at the Fermi level can be too high."], "structure": {"cell": {"a": 4.059, "c": 12.118}, "sites": [["Y", "2g", 0, 0, 0.3281], ["Pd", "1c", 0.5, 0.5, 0], ["Pd", "2e", 0, 0.5, 0.5], ["Pd", "2h", 0.5, 0.5, 0.331], ["Pd", "4i", 0, 0.5, 0.1604], ["Ag", "1a", 0, 0, 0]], "relaxed_in": "r²SCAN", "starting_structure": "a calculated one from the Alexandria database"}, "values": {"filled_shells": {"Y 4d": {"electrons_per_atom": 1.9, "centre_eV": -2.86, "lower_mark_eV": -4.4, "upper_mark_eV": -0.8}, "Pd 4d": {"electrons_per_atom": 9.4, "centre_eV": -2.45, "lower_mark_eV": -4.2, "upper_mark_eV": -0.8}, "Ag 4d": {"electrons_per_atom": 9.8, "centre_eV": -4.28, "lower_mark_eV": -5.1, "upper_mark_eV": -1.9}}, "states_at_the_fermi_level_per_eV_per_atom": 0.8, "mean_states_per_eV_per_atom_in_ranges_from_the_fermi_level": {"−1.5 to 0 eV": 1.34, "−0.3 to 0 eV": 0.91, "0 to 0.3 eV": 0.5, "0 to 1.5 eV": 0.25}, "shares_at_the_fermi_level_percent": {"Pd 4d": 70, "Y 4d": 9, "Ag 4d": 2, "the rest": 19}, "states_at_the_fermi_level_per_eV_per_atom_of_its_element": {"Y 4d": 0.44, "Pd 4d": 0.75, "Ag 4d": 0.16}}, "ground_state": {"method": "r²SCAN", "program": "our DFT code", "energy_above_hull_meV_per_atom": 20, "magnetic_order": "none"}, "notes_on_the_results": {"notes": ["Within 1.5 eV of the Fermi level the density of states, per eV and atom and averaged over about 0.1 eV, is highest (2.28) at the lower end of that range. Within 1.5 eV of the Fermi level it is lowest (0.069) at the upper end of that range."]}, "run_times": {"this_property": ["Our DFT code, r²SCAN single point with density of states (12 atoms, 243 k-points, 1,536-point k-mesh for the density of states): 17 s on 16 vCPUs (AMD EPYC)."]}}